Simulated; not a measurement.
{"formula": "Hg3TeSe2", "space_group": "Cc", "property": "surface energy and work function", "of": {"face": "(1 1 0)", "terminations": ["Hg, with Se at 0.19 Å and Hg at 1.03 Å beneath it as cut", "Te, with Hg at 0.32 Å and Te at 1.08 Å beneath it as cut"]}, "method": {"name": "r²SCAN+rVV10 on a slab", "program": "dft", "known_error": "In our r²SCAN tests, work functions were 0.2 eV too low on average and up to 0.7 (37 faces of 16 crystals), and five elements' mean surface energies within 21% of measurement; compounds' are untested."}, "notes": ["The surface stress is rough: in our test on one face of a metal, it went from 0.8 to 1.9 N/m with the mesh and the thickness.", "The cut breaks 5.2 Hg–Te (2.81 to 2.82 Å) and 3.4 Hg–Se (2.67 to 2.68 Å) bonds per nm², for the two new faces together.", "The slab's two sides differ, so its energy and stress are their means, and any pair of numbers is in the order of the terminations.", "The slab is bare and stoichiometric. A learned potential (PET-OMat) chose its cut and starting positions, from which r²SCAN+rVV10 relaxed it, with its middle held. A reconstruction may have been missed, and no other thickness was tried.", "The values leave out spin–orbit coupling."], "caution": "Some of these results are doubtful; see the notes after them.", "values": {"mean_surface_energy_J_per_m2": 0.36, "work_function_eV": [4.31, 5.09], "mean_tensile_surface_stress_averaged_over_directions_N_per_m": 0.2, "outer_atoms_move_out_from_slab_middle_A": [{"Hg": -1.06}, {"Te": 0.13}]}, "structure": {"cell": {"a": 7.675, "b": 13.309, "c": 7.677, "beta": 109.43}, "sites": [["Hg", "4a", 0, 0.0819, 0], ["Hg", "4a", 0.0135, 0.2422, 0.5057], ["Hg", "4a", 0.0156, 0.4063, 0.0232], ["Te", "4a", 0.3869, 0.0848, 0.1356], ["Se", "4a", 0.3833, 0.2556, 0.6355], ["Se", "4a", 0.3836, 0.4178, 0.1322]], "relaxed_in": "r²SCAN+rVV10", "starting_structure": "a calculated one from the Alexandria database", "slab": {"atoms": 24, "thickness_A": 12.7, "surface_cell": {"a": 7.68, "b": 7.68, "gamma": 99.6}}}, "ground_state": {"method": "r²SCAN+rVV10", "program": "dft", "energy_above_hull_meV_per_atom": 21, "magnetic_order": "none"}, "notes_on_the_results": {"notes": ["Relaxing moves Hg atoms by up to 1.2 Å, so the values are of a face that has rearranged, and may no longer end as it was cut.", "The slab has a gap of 0.14 eV, at whose middle the Fermi level is taken.", "The atoms of so soft a crystal can stay where the learned potential left them, with forces under the limit, so the outer atoms' moves are unsure.", "Another cut of this face gives 0.37 J/m², as the mean of its two sides.", "The remaining notes are on the crystal's structure and ground state.", "The ground state's bands, in r²SCAN+rVV10, touch or overlap only slightly, and that functional can close a real gap."]}, "run_times": {"this_property": ["The learned potential PET-OMat, first guess at the structure, which DFT may not use (12 atoms): 8 s on 4 vCPUs (Intel Xeon).", "The learned potential PET-OMat, screening and relaxations of candidate slabs, 3 runs (at most 112 atoms): from 76 s (1 face) to 4.5 min (14 faces) on 16 vCPUs, summing to 7.4 min.", "r²SCAN+rVV10 relaxation in a fixed cell (24 atoms, 25 k-points, cell with vacuum, 9 steps): 1.7 min on 16 vCPUs (AMD EPYC).", "r²SCAN+rVV10 single point, 2 runs: 68 s (12 atoms, 640 k-points) and 1.8 min (24 atoms, 64 k-points, cell with vacuum) on 16 vCPUs (AMD EPYC).", "r²SCAN+rVV10 single point (12 atoms, 704 k-points): 7 s on one H100 GPU.", "r²SCAN+rVV10 relaxation in a fixed cell, 3 runs (24 atoms, 25 k-points, cell with vacuum): from 96 s (7 steps) to 3.5 min (13 steps) on 16 vCPUs (AMD EPYC), summing to 7.1 min.", "r²SCAN+rVV10 single point, 4 runs: from 41 s (12 atoms, 576 k-points) to 1.8 min (24 atoms, 64 k-points, cell with vacuum) on 16 vCPUs (AMD EPYC), summing to 5.5 min.", "r²SCAN+rVV10 single point with band energies, 2 runs (24 atoms, 64 k-points, bands at 20 k-points, cell with vacuum): 1.8 to 1.9 min each on 16 vCPUs (AMD EPYC).", "Together these used 7.6 vCPU-hours and 7 s of an H100.", "These runs were for 4 cuts of its faces together."]}}